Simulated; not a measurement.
{"series": "Permittivity and gap: perovskite ATiO₃ with 1 Ce for Ti in 8 formula units, stress-free", "what_changes": "A", "about": "These values are gathered from the members' own records, and the series may have further members that aren't given here. A pair of members is compared in the methods that have both. The methods disagree on it if two put it in opposite orders, each by more than any stated margin, and it's otherwise too close to tell if one is within that margin. Signs are counted likewise. A percentage is null where the mean size is within the margin. Agreement between methods doesn't show that they're right.", "quantities": [{"quantity": "1000 over the mean static permittivity", "methods_and_checks": [{"for": ["Ba"], "about": "DFT in VASP at 0 K, in small ordered cells, from structures that the learned potential PET-MAD proposed. Each functional has its own relaxations. A ferroelectric cell's permittivity is that of one frozen domain. So a dopant or strain that makes it more polar can lower it here, and yet raise it at room temperature, by bringing the Curie point nearer. No such permittivity has a check against measurements. Of the checks against measurements that bear on such cells, r²SCAN+rVV10 passed 2 and missed 3, as the members' records say. It missed the check of changes with doping and alloying. A doped cell is one arrangement in one shape of cell, either of which can decide the sign of a change."}, {"for": ["Ca"], "about": "DFT in VASP at 0 K, in small ordered cells, from structures that the learned potential PET-MAD proposed. Each functional has its own relaxations. A ferroelectric cell's permittivity is that of one frozen domain. So a dopant or strain that makes it more polar can lower it here, and yet raise it at room temperature, by bringing the Curie point nearer. No such permittivity has a check against measurements. Of the checks against measurements that bear on such cells, r²SCAN+rVV10 passed 2 and missed 3, as the members' records say. It missed the check of changes with doping and alloying. A doped cell is one arrangement in one shape of cell, either of which can decide the sign of a change. Undoped CaTiO₃'s permittivity in r²SCAN+rVV10 is about 290 to 590 along its axes, against a measured 170 at room temperature (quoted by Železný and others)."}, {"for": ["Sr"], "about": "DFT in VASP at 0 K, in small ordered cells, from structures that the learned potential PET-MAD proposed. Each functional has its own relaxations. A ferroelectric cell's permittivity is that of one frozen domain. So a dopant or strain that makes it more polar can lower it here, and yet raise it at room temperature, by bringing the Curie point nearer. No such permittivity has a check against measurements. Of the checks against measurements that bear on such cells, r²SCAN+rVV10 passed 2 and missed 3, as the members' records say. It missed the check of changes with doping and alloying. A doped cell is one arrangement in one shape of cell, either of which can decide the sign of a change. Undoped SrTiO₃ is slightly ferroelectric here in r²SCAN+rVV10 and PBEsol, but not in the LDA, so a change that undoes this can raise its permittivity. The real crystal isn't polar even when cold, because of its ions' quantum motion, which is left out here."}], "members": [{"member": "Ba", "note": "By formal charges, its ions' shifts give a polarisation in µC/cm² of 25.9 in r²SCAN+rVV10, 26.5 in PBEsol and 24.1 in the LDA. Its own record lists a doubt.", "r²SCAN+rVV10": 32.4, "PBEsol": 29.5, "LDA": 25.5}, {"member": "Ca", "note": "By formal charges, its ions' shifts give a polarisation in µC/cm² of 13.3 in r²SCAN+rVV10, 14.2 in PBEsol and 12.3 in the LDA. Its own record lists a doubt.", "r²SCAN+rVV10": 15.7, "PBEsol": 15.4, "LDA": 14.8}, {"member": "Sr", "note": "By formal charges, its ions' shifts give a polarisation in µC/cm² of 23.7 in r²SCAN+rVV10, 25.6 in PBEsol and 23.2 in the LDA. Its own record lists a doubt.", "r²SCAN+rVV10": 19.6, "PBEsol": 20.4, "LDA": 19.7}], "agreement": {"margin": 0.4, "all methods": {"on_each_member's_sign": {"agree": 3, "disagree": 0}, "on_each_pair's_order": {"agree": 3, "disagree": 0}}, "PBEsol against r²SCAN+rVV10": {"on_each_member's_sign": {"agree": 3, "disagree": 0}, "on_each_pair's_order": {"agree": 3, "disagree": 0}, "mean_difference": -0.8, "mean_absolute_difference_as_percent_of_the_mean_size": 5.9, "mean_absolute_difference_in_changes_between_members_as_percent_of_their_mean_size": 22.2}, "LDA against r²SCAN+rVV10": {"on_each_member's_sign": {"agree": 3, "disagree": 0}, "on_each_pair's_order": {"agree": 3, "disagree": 0}, "mean_difference": -2.57, "mean_absolute_difference_as_percent_of_the_mean_size": 11.7, "mean_absolute_difference_in_changes_between_members_as_percent_of_their_mean_size": 41.9}}}, {"quantity": "the permittivity between fields of ±1 MV/cm along the most polarisable axis", "methods_and_checks": ["DFT in VASP at 0 K, in small ordered cells, from structures that the learned potential PET-MAD proposed. Each functional has its own relaxations. Of the checks against measurements that bear on such cells, r²SCAN+rVV10 passed none and missed 1, as the members' records say. A doped cell is one arrangement in one shape of cell, either of which can decide the sign of a change."], "members": [{"member": "Ba", "note": "Its own record lists a doubt.", "r²SCAN+rVV10": 31.3, "PBEsol": 34.4, "LDA": 42.6}, {"member": "Ca", "note": "The field switches it in every functional. Its own record lists a doubt.", "r²SCAN+rVV10": 118.0, "PBEsol": 120.0, "LDA": 157.0}, {"member": "Sr", "note": "Its own record lists a doubt.", "r²SCAN+rVV10": 55.3, "PBEsol": 52.5, "LDA": 52.1}], "agreement": {"margin": 3.5, "all methods": {"on_each_member's_sign": {"agree": 3, "disagree": 0}, "on_each_pair's_order": {"agree": 3, "disagree": 0}}, "PBEsol against r²SCAN+rVV10": {"on_each_member's_sign": {"agree": 3, "disagree": 0}, "on_each_pair's_order": {"agree": 3, "disagree": 0}, "mean_difference": 0.767, "mean_absolute_difference_as_percent_of_the_mean_size": 3.9, "mean_absolute_difference_in_changes_between_members_as_percent_of_their_mean_size": 6.8}, "LDA against r²SCAN+rVV10": {"on_each_member's_sign": {"agree": 3, "disagree": 0}, "on_each_pair's_order": {"agree": 3, "disagree": 0}, "mean_difference": 15.7, "mean_absolute_difference_as_percent_of_the_mean_size": 26.1, "mean_absolute_difference_in_changes_between_members_as_percent_of_their_mean_size": 48.7}}}, {"quantity": "the gap, in eV", "methods_and_checks": ["DFT in VASP at 0 K, in small ordered cells, from structures that the learned potential PET-MAD proposed. Each functional has its own relaxations, but for the hybrids and any G₀W₀, which are on the r²SCAN+rVV10 structures. Of the checks against measurements that bear on such cells, HSE06 passed 1 and missed none, as the members' records say. A doped cell is one arrangement in one shape of cell, either of which can decide the sign of a change."], "members": [{"member": "Ba", "note": "Its own record lists a doubt.", "r²SCAN+rVV10": 2.44, "PBEsol": 2.26, "LDA": 2.36, "HSE06": 4.11, "dielectric-dependent hybrid": 4.08}, {"member": "Ca", "note": "Its own record lists a doubt.", "r²SCAN+rVV10": 2.77, "PBEsol": 2.5, "LDA": 2.36, "HSE06": 4.08, "dielectric-dependent hybrid": 4.1}, {"member": "Sr", "note": "Its own record lists a doubt.", "r²SCAN+rVV10": 2.73, "PBEsol": 2.47, "LDA": 2.33, "HSE06": 4.0, "dielectric-dependent hybrid": 4.08}], "agreement": {"margin": 0.02, "all methods": {"on_each_member's_sign": {"agree": 3, "disagree": 0}, "on_each_pair's_order": {"agree": 0, "disagree": 2, "too_close_to_tell": 1}}, "PBEsol against r²SCAN+rVV10": {"on_each_member's_sign": {"agree": 3, "disagree": 0}, "on_each_pair's_order": {"agree": 3, "disagree": 0}, "mean_difference": -0.237, "mean_absolute_difference_as_percent_of_the_mean_size": 8.9, "mean_absolute_difference_in_changes_between_members_as_percent_of_their_mean_size": 27.3}, "LDA against r²SCAN+rVV10": {"on_each_member's_sign": {"agree": 3, "disagree": 0}, "on_each_pair's_order": {"agree": 1, "disagree": 1, "too_close_to_tell": 1}, "mean_difference": -0.297, "mean_absolute_difference_as_percent_of_the_mean_size": 11.2, "mean_absolute_difference_in_changes_between_members_as_percent_of_their_mean_size": 100.0}, "HSE06 against r²SCAN+rVV10": {"on_each_member's_sign": {"agree": 3, "disagree": 0}, "on_each_pair's_order": {"agree": 1, "disagree": 2}, "mean_difference": 1.42, "mean_absolute_difference_as_percent_of_the_mean_size": 53.5, "mean_absolute_difference_in_changes_between_members_as_percent_of_their_mean_size": 121.2}, "dielectric-dependent hybrid against r²SCAN+rVV10": {"on_each_member's_sign": {"agree": 3, "disagree": 0}, "on_each_pair's_order": {"agree": 0, "disagree": 0, "too_close_to_tell": 3}, "mean_difference": 1.44, "mean_absolute_difference_as_percent_of_the_mean_size": 54.4, "mean_absolute_difference_in_changes_between_members_as_percent_of_their_mean_size": 93.9}}}]}